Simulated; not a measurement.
{"property": "how strain changes a hop's barrier", "host": "3C-SiC", "formula": "SiC", "defect": "an interstitial B", "symbol": "B_i", "method": "Plane-wave PAW DFT, in a supercell of 256 sites with one k-point away from Γ, Gaussian smearing of 0.01 eV and no symmetry, at 0 K and without vibrations, dispersion or spin–orbit coupling. The starts are the lowest form and the highest saddle of the lowest path for long-range travel that a search with elastic bands had found in r²SCAN, without strain and with an older build. r²SCAN relaxed the atoms to 0.005 eV/Å without strain, and to 0.01 at each strain of the series. The saddle, to twice those forces, came from a minimum-mode search that tested its curvature and order once but not its ends, and was mostly followed by relaxations across that mode and our own Newton steps along it. HSE06 and PBEsol each moved the atoms again, without strain. Each method has its own lattice and elastic constants, and its cutoff's middle is 450 eV in r²SCAN, 390 eV in HSE06 and 390 eV in PBEsol. Each relaxed cell was searched for lower electronic states. A strained one starts from the unstrained structure and magnetic order, so another form may come lower under strain. Dipoles come from the stress less the perfect supercell's, averaged over the defect's own symmetry. Charged formation energies have Kumagai and Oba's correction, with r²SCAN's static permittivity and its slope in the strain. Their dipoles take the band edge's own slope, in place of the program's estimated offset. A barrier is a plain difference of energies.", "known_error": "This kind missed its check against measurements. The main methods missed five measured migration volumes, all small, by 93% of their mean size on average. Only one was in a host with a gap, germanium, where r²SCAN has the right sign but over twice the size. No saddle's anisotropy was checked. A migration volume can depend on the supercell's size, mostly in oxides and Ge. In r²SCAN a larger supercell changed 13 of 77 migration volumes by over 10% and 0.5 Å³, with a median of 19% among those. Ten of them were among the 32 in oxides, and two among the five in Ge.", "definitions": "Strain and stress are positive in tension. The conventional cell's a lies along x and its b in the plane of x and y, and tensors are listed as xx, yy, zz, yz, xz and xy. The elastic dipole is minus the formation energy's slope in the strain, with the atoms' chemical potentials fixed. The relaxation volume is that energy's slope in the pressure, where 1 Å³ is 6.24 meV/GPa. It's the crystal's change of volume at a fixed number of sites. An atom's listed neighbours are only its nearest, and may leave out bonds that are over about a tenth longer. A charged defect's values depend on where its electrons go, and have the Fermi level tied to the valence band's top unless they name the conduction band. Where a strain splits either edge, dipoles and slopes take its mean. The barrier is the saddle's energy over the lowest form's, which needn't lie beside it, and leaves out the defect's formation. The migration dipole is the saddle's less the mean over the lowest form's orientations, and a positive migration volume means that pressure raises the barrier. Under biaxial strain the crystal is a film on the named plane with a free face, and under uniaxial stress a bar along the named direction with free sides, both by linear elasticity. Slopes are for the printed orientation under each equivalent plane or direction. The series takes at each sign the one that lowers the energy most, as if the defect could turn, and does so for the form and the saddle separately, so it gives the easiest copy of this hop, which needn't be enough for long-range travel. The barrier's slopes hold only while a strain splits the lowest form's orientations by less than kT.", "notes": ["This charge needn't be the stable one at a given Fermi level."], "host_crystal": {"space_group": "F-43m", "a_b_c_Å": {"r²SCAN": [4.357, 4.357, 4.357], "HSE06": [4.349, 4.349, 4.349], "PBEsol": [4.356, 4.356, 4.356]}, "volume_per_atom_Å3": {"r²SCAN": 10.34, "HSE06": 10.28, "PBEsol": 10.33}, "bulk_modulus_GPa": {"r²SCAN": 226, "HSE06": 232, "PBEsol": 221}, "elastic_constants_in_r²SCAN_GPa": {"C11": 413, "C12": 133, "C44": 260}, "band_gap_eV": {"r²SCAN": 1.72, "HSE06": 2.22, "PBEsol": 1.24}, "gap_under_pressure_meV_per_GPa": {"r²SCAN": -2.8, "HSE06": -2.6, "PBEsol": -4.0}}, "lowest_form": {"charge": 3, "net_spin_μB": 0, "structure_in_r²SCAN": {"point_group_within_0.04_Å": "-43m", "in_words": "One B lies between the sites, with 4 C at 1.74 Å.", "nearest_atoms_Å": ["B 0.00 0.00 0.00", "C -1.01 -1.01 -1.01", "C 1.01 1.01 -1.01", "C 1.01 -1.01 1.01", "C -1.01 1.01 1.01"]}, "Bader_charges_and_volumes_in_r²SCAN": "B +1.75 e and 2.8 Å³; the perfect host's C -2.89 e and 16.4 Å³; the perfect host's Si +2.89 e and 4.2 Å³", "elastic_dipole_eV": {"r²SCAN": [2.7, 2.7, 2.7, 0.0, 0.0, 0.0], "HSE06": [1.9, 1.9, 1.9, 0.0, 0.0, 0.0], "PBEsol": [2.8, 2.8, 2.8, 0.0, 0.0, 0.0]}, "relaxation_volume_Å3": {"r²SCAN": 1.9, "HSE06": 1.3, "PBEsol": 2.0}, "relaxation_volume_with_the_Fermi_level_at_the_conduction_band_Å3": {"r²SCAN": 0.6, "HSE06": 0.1, "PBEsol": 0.1}}, "saddle": {"charge": 3, "net_spin_μB": 0, "structure_in_r²SCAN": {"point_group_within_0.04_Å": "1", "in_words": "One B lies between the sites, with 1 C at 1.47 Å, 1 C at 1.63 Å and 1 Si at 1.92 Å. One Si lies between the sites, with 3 C at 1.75 to 1.93 Å, 1 B at 1.92 Å and 1 Si at 2.36 Å. A site of Si, which in the perfect crystal has 4 neighbours at a mean 1.89 Å, is empty, with 2 C at 1.68 to 1.77 Å, 1 C at 1.95 Å and 1 C at 2.12 Å from its middle.", "nearest_atoms_Å": ["Si -0.59 -0.78 -0.22", "B 0.53 0.76 0.03", "C 1.19 1.19 1.27", "C -0.86 1.06 -0.76", "C -1.19 -1.24 1.36", "C 1.13 -0.96 -0.83", "Si -2.30 -2.32 0.25"]}, "Bader_charges_and_volumes_in_r²SCAN": "B +1.60 e and 3.7 Å³; Si +2.74 e and 4.5 Å³", "elastic_dipole_eV": {"r²SCAN": [9.1, 9.9, 7.5, -2.0, -4.6, 10.9], "HSE06": [8.6, 9.0, 7.2, -2.2, -5.0, 10.5], "PBEsol": [8.9, 9.6, 7.7, -2.2, -4.8, 9.5]}, "relaxation_volume_Å3": {"r²SCAN": 6.3, "HSE06": 5.7, "PBEsol": 6.3}, "relaxation_volume_with_the_Fermi_level_at_the_conduction_band_Å3": {"r²SCAN": 4.9, "HSE06": 4.5, "PBEsol": 4.4}}, "hop": {"largest_moves_between_its_ends": "B by (2.2, -2.2, 0.0) Å", "barrier_eV": {"r²SCAN": 2.92, "HSE06": 3.13, "PBEsol": 2.83}, "migration_dipole_eV": {"r²SCAN": [6.4, 7.2, 4.9, -2.0, -4.6, 10.9], "HSE06": [6.7, 7.1, 5.4, -2.2, -5.0, 10.5], "PBEsol": [6.1, 6.8, 4.9, -2.2, -4.8, 9.5]}, "migration_volume_Å3": {"r²SCAN": 4.4, "HSE06": 4.4, "PBEsol": 4.3}, "slopes_of_the_barrier": {"meV_per_%_of_biaxial_strain": {"(0 0 1)": {"r²SCAN": -105, "HSE06": -102, "PBEsol": -95}, "(0 1 0)": {"r²SCAN": -67, "HSE06": -73, "PBEsol": -63}, "(1 0 0)": {"r²SCAN": -79, "HSE06": -79, "PBEsol": -74}}, "meV_per_%_of_strain_under_uniaxial_stress": {"[1 1 0]": {"r²SCAN": -158, "HSE06": -153, "PBEsol": -140}, "[1 -1 0]": {"r²SCAN": 47, "HSE06": 45, "PBEsol": 40}, "[1 0 -1]": {"r²SCAN": -78, "HSE06": -86, "PBEsol": -79}, "[0 1 1]": {"r²SCAN": -23, "HSE06": -21, "PBEsol": -19}, "[0 1 -1]": {"r²SCAN": -61, "HSE06": -63, "PBEsol": -60}, "[1 0 1]": {"r²SCAN": 8, "HSE06": 9, "PBEsol": 12}}}, "classical_rates_with_an_assumed_prefactor_of_1e13_per_s": {"at_400_°C": {"log10_of_hops_per_s": {"r²SCAN": -8.9, "HSE06": -10.5, "PBEsol": -8.2}, "factor_at_1_GPa_of_pressure": {"r²SCAN": 0.63, "HSE06": 0.62, "PBEsol": 0.63}, "range_of_the_methods_in_decades": 2.3}, "at_1000_°C": {"log10_of_hops_per_s": {"r²SCAN": 1.4, "HSE06": 0.6, "PBEsol": 1.8}, "factor_at_1_GPa_of_pressure": {"r²SCAN": 0.78, "HSE06": 0.78, "PBEsol": 0.78}, "range_of_the_methods_in_decades": 1.2}}}, "agreement_of_the_methods": "Each of the defect's volumes and slopes has 3 methods. Of the 13 that aren't close to zero, they agree on every sign, and their range is a median 10% of the largest size.", "series_in_r²SCAN": {"hydrostatic_pressure": {"volume_change_%": [-1.5, 0.0, 1.5], "pressure_GPa": [3.5, 0.0, -3.29], "lowest_form": {"mean_distance_from_B_to_its_4_nearest_C_Å": [1.737, 1.743, 1.749]}, "saddle": {"mean_distance_from_B_to_its_2_nearest_C_Å": [1.538, 1.548, 1.559]}, "barrier_eV": [3.015, 2.922, 2.83]}, "biaxial_strain_on_(0 0 1)_unless_another_is_named": {"strain_%": [-2.0, -1.0, 0.0, 1.0, 2.0], "stress_GPa": [-9.86, -4.76, 0.0, 4.44, 8.59], "volume_change_per_unit_strain": 1.35, "lowest_form": {"mean_distance_from_B_to_its_4_nearest_C_Å": [1.731, 1.737, 1.743, 1.748, 1.753]}, "saddle": {"plane": ["(0 1 0)", "(0 1 0)", null, "(0 0 1)", "(0 0 1)"], "mean_distance_from_B_to_its_2_nearest_C_Å": [1.529, 1.54, 1.548, 1.557, 1.565]}, "barrier_eV": [3.009, 2.977, 2.922, 2.808, 2.675]}, "uniaxial_stress_along_[1 1 0]_unless_another_is_named": {"strain_%": [-1.0, 0.0, 1.0], "stress_GPa": [-5.02, 0.0, 4.75], "volume_change_per_unit_strain": 0.72, "lowest_form": {"mean_distance_from_B_to_its_4_nearest_C_Å": [1.74, 1.743, 1.746]}, "saddle": {"direction": ["[1 -1 0]", null, "[1 1 0]"], "mean_distance_from_B_to_its_2_nearest_C_Å": [1.538, 1.548, 1.546]}, "barrier_eV": [2.878, 2.922, 2.757]}}, "run_times": ["r²SCAN relaxation and search for lower states of the perfect supercell, in the DFT code (256 atoms): 128 s on 8 vCPUs (AMD EPYC).", "r²SCAN relaxation and search for lower states, in the DFT code (257 atoms): 142 s on 8 vCPUs (AMD EPYC).", "r²SCAN relaxations and searches for lower states under strain of the perfect supercell, in the DFT code, 5 runs (256 atoms): 185 to 572 s each on 8 vCPUs (AMD EPYC).", "r²SCAN relaxations and searches for lower states under strain, in the DFT code (257 atoms): 778 s on 8 vCPUs (AMD EPYC).", "r²SCAN saddle search and search for lower states, in the DFT code (257 atoms): 649 s on 8 vCPUs (AMD EPYC).", "r²SCAN saddle searches and searches for lower states under strain, in the DFT code (257 atoms): 1,129 s on 8 vCPUs (AMD EPYC).", "HSE06 relaxation and search for lower states of the perfect supercell, in the DFT code (256 atoms): 32 s on one H200.", "HSE06 relaxation and search for lower states, in the DFT code (257 atoms): 23 s on one H200.", "HSE06 saddle search and search for lower states, in the DFT code (257 atoms): 35 s on one H200.", "PBEsol relaxation and search for lower states of the perfect supercell, in the DFT code (256 atoms): 73 s on 8 vCPUs (AMD EPYC).", "PBEsol relaxation and search for lower states, in the DFT code (257 atoms): 69 s on 8 vCPUs (AMD EPYC).", "PBEsol saddle search and search for lower states, in the DFT code (257 atoms): 138 s on 8 vCPUs (AMD EPYC)."]}